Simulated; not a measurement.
{"formula": "Mn(BH4)2", "space_group": "P-4n2", "property": "piezoelectric response", "method": {"name": "r²SCAN, from the Berry phases and stresses of strained cells, the Born charges and the vibrations at Γ, at 0 K, with those charges from Berry phases, and with the electronic permittivity in HSE06, in its magnetic order", "program": "dft", "known_error": "In our tests of r²SCAN on three crystals like wurtzite, d₃₃ was 2 to 20% from the measured one, and a soft crystal's coefficients, or those whose electrons' and atoms' parts largely cancel, can be much further off; none of those tests was on a magnet."}, "notes": ["Perturbation theory here doesn't take r²SCAN with spin, so the electronic permittivity, on which k² and g rest in part, is HSE06's. In our tests HSE06's electronic permittivity was 5% below the measured one in MnO, and 7 to 25% below PBEsol+U's in four oxides. The H nuclei's zero-point motion is left out, and can change the response greatly where a hydrogen bond is short or a group of atoms turns easily.", "The coefficients are the independent ones of one domain, in Voigt's notation, with x along a and y in the plane of a and b. e is for a held strain, and d for a free crystal. Both change sign in the inverted crystal.", "The remaining notes are on the crystal's structure and ground state.", "The measured crystal that matches it was made under high pressure, and may be only metastable at normal pressure.", "A real form can lie above another if it is made at high pressure or temperature. DFT can also misrank two forms, as r²SCAN puts rutile above anatase, and hcp Co above bcc.", "r²SCAN can choose the wrong magnetic order, or give one to a crystal that really has none."], "caution": "Some of these results are doubtful; see the notes after them.", "values": {"largest_longitudinal_e_C_per_m2": 0.02, "largest_longitudinal_d_pC_per_N": null, "largest_shear_d_pC_per_N": null, "size_of_hydrostatic_d_pC_per_N": 0.0, "largest_longitudinal_g_mV_m_per_N": null, "largest_thickness_coupling_k2_percent": 0.0, "largest_shear_thickness_coupling_k2_percent": 0.1, "largest_clamped_film_e31f_C_per_m2": 0.03, "largest_harvesting_figure_GPa": 0.03, "e_C_per_m2": {"e15": 0.02, "e31": 0.01}, "d_pC_per_N": null, "elastic_constants_GPa": {"C11": 36.2, "C12": 28.5, "C13": 26.6, "C33": 47.4, "C44": 10.6, "C66": 22.0}}, "structure": {"cell": {"a": 5.552, "c": 5.908}, "sites": [["Mn", "2a", 0, 0, 0], ["B", "4f", 0.2503, 0.2497, 0.25], ["H", "8i", 0.0356, 0.2188, 0.2848], ["H", "8i", 0.1411, 0.6714, 0.9149]], "relaxed_in": "r²SCAN", "starting_structure": "a measured one from the Crystallography Open Database"}, "ground_state": {"method": "r²SCAN", "program": "dft", "energy_above_hull_meV_per_atom": 6, "magnetic_order": "antiferromagnetic"}, "notes_on_the_results": {"notes": ["Strain coefficients, for a free crystal, as calculated but too unsure to count: d₁₅ = 2.2 and d₃₁ = 1.9 pC/N.", "The longitudinal e is largest in size along (x, y, z) = (0.82, 0.00, 0.58), at +0.02 C/m². Of that, −0.05 comes from the electrons with the atoms held, and +0.07 from the atoms' shifts, to which the vibration at 2373 cm⁻¹ (92% H, by kinetic energy) gives +0.08.", "A plate's most nearly longitudinal thickness vibration has a coupling k² of under 0.1%, however the plate is cut. A shear thickness vibration's k² is up to 0.1%, with the normal along (x, y, z) = (0.56, 0.56, 0.61). Its motion is along (x, y, z) = (0.71, −0.71, 0.00), with an e of 0.02 C/m² in size and a stiffness at zero field of 6.4 GPa. The static permittivity along that normal is 5.0.", "In a film that its substrate holds in the plane, the transverse coefficient e₃₁,f, which is the charge on its faces for a stretch in the plane, is up to 0.03 C/m² in size, with the film's normal along (x, y, z) = (0.38, 0.84, 0.40). The harvesting figure e₃₁,f²/ε is under 0.1 GPa.", "The strain coefficients d are too unsure to count one by one, since together they would change by more than a quarter with C₁₁, C₂₂, … C₆₆ each 1 GPa stiffer and the vibrations stiffer by their likely error. Most of that change comes from the vibrations, the lowest of which is at 106 cm⁻¹. So stiffened, the largest longitudinal d would be 0.9 pC/N, a plate's largest voltage coefficient g would be 20.4 mV m/N and the largest shear coefficient would be 2.0 pC/N. The crystal isn't polar, so an equal pressure on all sides gives no polarisation.", "No total e here reaches 0.1 C/m², and two programs' values can differ by 0.02 C/m², so e and the figures that follow from it are rough.", "Those oversensitive figures came out as follows: the largest longitudinal d 1.6 pC/N, a plate's largest g 36.0 mV m/N and the largest shear coefficient 3.8 pC/N.", "For comparison, the crystal was relaxed again and calculated wholly in PBEsol, with a U of 3.9 eV on Mn. Its volume there is 0.8% smaller. Its gap on the k-mesh is then 4.36 eV. That gives a largest longitudinal e of 0.03 C/m² and d of 1.8 pC/N, though a small error in the forces would change that d by more than a quarter. That relaxation, and any run in PBEsol with phonons or Berry phases, count in this record's times, but not in its values.", "The remaining notes are on the crystal's structure and ground state.", "The crystal lies 6 meV per atom above another structure of this formula, one from the Materials Project in space group I4_1/acd.", "Without a U, the gap in r²SCAN of a compound with moments on an open d shell can be several times too narrow."]}, "run_times": {"this_property": ["r²SCAN finite-difference Γ-point phonons with their ground state (22 atoms, 48 k-points, spin-polarised): 2.2 min on 16 vCPUs (AMD EPYC).", "r²SCAN single point with Berry-phase polarisation, 2 runs (22 atoms, 4×4×4 k-mesh, spin-polarised): 11 to 23 s each on 4 vCPUs (AMD EPYC).", "r²SCAN single point with Berry-phase polarisation, 22 runs (22 atoms, spin-polarised): from 5 s (4×4×4 k-mesh) to 14 s (5×5×5 k-mesh) on 16 vCPUs (AMD EPYC), summing to 2.9 min.", "HSE06 single point (22 atoms, 3×3×3 k-mesh, spin-polarised): 15 s on 16 vCPUs (AMD EPYC).", "HSE06 DFPT permittivity and Born charges with their ground state (22 atoms, 3×3×3 k-mesh, further k-points of its own for the field's response, spin-polarised): 65 s on 16 vCPUs (AMD EPYC).", "PBEsol+U single point, 2 runs (22 atoms, spin-polarised): 8 s (48 k-points) and 20 s (200 k-points) on 4 vCPUs (AMD EPYC).", "PBEsol+U relaxation (22 atoms, 48 k-points, spin-polarised, 6 steps): 10 s on 16 vCPUs (AMD EPYC).", "PBEsol+U single point with band energies, 2 runs (22 atoms, 200 k-points, spin-polarised): 8 s (bands at 6 k-points) and 10 s (bands at 52 k-points) on 16 vCPUs (AMD EPYC).", "PBEsol+U DFPT Γ-point phonons, permittivity and Born charges with their ground state (22 atoms, 48 k-points, further k-points of its own for the field's response, spin-polarised): 38 s on 16 vCPUs (AMD EPYC).", "PBEsol+U single point with Berry-phase polarisation (22 atoms, 5×5×5 k-mesh, spin-polarised): 10 s on 4 vCPUs (AMD EPYC).", "PBEsol+U single point with Berry-phase polarisation, 4 runs (22 atoms, 5×5×5 k-mesh, spin-polarised): 6 to 17 s each on 16 vCPUs (AMD EPYC), summing to 40 s.", "Together these used 2.3 vCPU-hours."]}}